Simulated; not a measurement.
{"film": "amorphous In–Ga–Zn oxide (In:Ga:Zn = 1:1:2)", "defect": "one added H", "series": "Added H atoms in amorphous In–Ga–Zn oxide (In:Ga:Zn = 1:1:2), from site to site", "method": "Plane-wave PAW DFT in our DFT code, at the one k-point (¼, ¼, ¼) and at the film's own fixed lattice. r²SCAN found the structures, with the middle of a smooth cutoff at 330 eV in the searches and then at 540 eV. HSE06, DD-PBE0 and HISS are single points at those structures, at 510 eV. DD-PBE0 has 1/ε∞ = 0.28 of exact exchange, by the film's calculated ε∞, and HISS is a double range-separated hybrid. An even number of electrons was relaxed without spin, and then tested for a lower magnetic state in r²SCAN, but in the hybrids only at saddles with a narrow gap. \"HSE06, relaxed\" is no single point, but has each structure converged again in HSE06. At each charge DFT relaxed starting structures about the site, and for a full shell that stayed there a learned potential proposed more. The lowest form at the site was taken, which needn't be the lowest in the cell. Where hops were searched, it then settled, step by step, into any lower minimum that it reaches with its electrons kept, either over less than 0.2 eV or, if that minimum is no hop away, by a way no higher than its lowest hop. Values are for the settled form unless they say otherwise. H was searched throughout one sphere, of radius 3.5 Å about an O, so its forms lie at different places. At +1 it's a hydroxyl. At −1 it was searched as H⁻ on metal, and separately as a hydroxyl beside two electrons that metals trap within 4.2 Å of the H, and a level takes the lower of those in each method unless it says otherwise. That second search mostly began by drawing two metals together as the O between them made way. It had no learned potential, hops or settling, so how fast its form arises is unknown, and charge 0 wasn't started from it. A hop moves an O or H by over 1.5 Å to another site, or changes what an H is bonded to. It keeps any trapped electrons at every minimum and saddle on its way, and in r²SCAN has a barrier back of at least 0.15 eV. Its barrier is r²SCAN's highest saddle over the start, with no zero-point energy or correction for images. Where it has several, those within 0.1 eV of that one were tested too, and some lower ones, as where its prefactor is large. Its rate adds the waiting time over any of them that lengthens the wait by a quarter or more in some method. An untested one may still be the slowest. A rate is along that one way, and counts no time in any minimum but the start. A hop's end may fall further. A single hop may be undone, so these aren't the activation energies of diffusion. Climbing-image nudged elastic bands (NEBs) ran towards the likeliest neighbouring minima. A saddle was sought at each hump, and any that converged was relaxed down both sides, until saddles, or NEBs with no hump, joined the two ends, or a few rounds had run. The lowest hops found are given, with each sort of end in turn. Rates are from harmonic transition-state theory with quantum modes and no thermal expansion, times Skodje and Truhlar's tunnelling factor for a parabolic barrier. A prefactor is one saddle's rate divided by exp(−barrier/kT), so it includes the zero-point energy, which the barrier leaves out. Every method's rate has r²SCAN's prefactor, in which any other mode within 15 cm⁻¹ of zero counts as 15. The modes are the whole cell's, at the lower cutoff. Structures and charges are r²SCAN's. In, Ga and Zn count as bonded to O within 2.65, 2.35 and 2.5 Å, and to H within 2.45, 2.2 and 2.25. A bond to O is broken or made if it passes that by 0.15 Å on both sides. Coordinates are in Å from the O, the vacant site, the H or the middle of two H.", "film's_making": "The film is modelled by 8 cubic, periodic and stoichiometric cells of 162 atoms, with no surface and no hydrogen of their own. A learned potential cooled each from a melt, at 30 K/ps from 1,900 to 700 K, at no pressure. Most compositions were cooled more slowly, but those like this one then tend to crystallise. r²SCAN relaxed the cells to zero pressure, though a cube keeps a shear stress of about 1 GPa, and aged them: it put a vacancy (neutral, and +2) or a proton at each O, or a hydride beside each metal atom, relaxed, undid that and relaxed again, and kept any form that was over 0.04 eV lower with no O–O or metal–metal bond. A wider search can still find lower ones. A sputtered or ALD film isn't made so, and its structure may differ.", "known_errors": "At 34 sites r²SCAN's search was repeated with twice the effort and another seed. Of their 50 lowest barriers, 37 stayed within 0.05 eV. The rest moved by a median of 24%, and three several-fold, mostly as the defect began in another form. At the full cutoff and with opposite finite differences, 12 hops' r²SCAN prefactors moved by 0.08 of a decade (root mean square; 20%), but the harmonic approximation itself wasn't tested. Converged again in cells eight times as large, in r²SCAN at the lower cutoff, 61 barriers moved by 0.10 eV (root mean square; 12% of their mean), and most where the defect rearranges the film widely. Nine more had saddles whose filled level lay over r²SCAN's conduction edge or within 0.3 eV of it, and at least four of those ionised. Even with their electrons kept at the defect, the nine fell by 25% on average (17% in HSE06 at those structures), and two by over 75%. At the same structures, 31 r²SCAN barriers differed in VASP by 0.05 eV (root mean square; 6%). Against the RPA at the same structures, 36 barriers of defects with H were on average 12% lower in r²SCAN, and 7 to 8% in HSE06 and DD-PBE0, while HISS's scattered by 12%. For 24 of bare vacancies, the root mean square difference was 5% in HSE06 and DD-PBE0, 10% in r²SCAN and 14% in HISS. ", "lab_check": "We found no measurement of single hops in a film, or of H⁻'s, so only H⁺'s long-range diffusion was tested. For H⁺ in crystalline In₂O₃, HSE06's diffusivity at 450 °C was 6 times the measured one, within our bar of 30 times, but its activation energy was 44% (0.21 eV) too high, which misses our bar of 25%. In amorphous InGaZnO₄, HSE06's diffusivity (a geometric mean of eight cells) was off from four measured ones by a factor of 12 (from the logarithms' root mean square), within the bar of 30, being about 12 times too low at 100 °C and 19 times too high at 400. Its activation energy was 54% (0.44 eV) over the slope through those four, which misses the bar of 25%, and the other methods' were 46 to 68% over. The search was widened after the first comparison, in which HSE06 had a factor of 14 and 61%. The four are from one study, by way of a later paper's figure, of films rich in H whose ratio we took to be 1:1:1, and don't lie on one line: deuterium's slope up to 200 °C is 0.89 eV, and H's from 300 °C is 1.29. In crystalline ZnO, where we set no bar as measured slopes disagree, HSE06's diffusivity at 300 °C was about 85 times two measured ones, which traps may lower. Models of films' anneals and transistors' drift that were built on like calculations have missed their tests against measurements.", "cell": {"atoms": "In18 Ga18 Zn36 O90", "side_Å": 12.73, "film's_density_g/cm³": 5.67}, "site": "cell 4, site 107, an O that was chosen at random, apart from its cell's others", "charges": [{"charge": "+1", "start": {"hydrogen_is": "a hydroxyl", "hydrogen": [{"nearest_O_Å": 0.967, "next_O_Å": 2.61, "between_those_O_Å": 3.39, "nearest_O's_metals": "Zn at 2.14 Å (5 O), In at 2.18 Å (6 O), In at 2.37 Å (6 O)", "Bader_charge_e": 0.57}]}, "search": "18 relaxations at neighbouring places, 26 NEBs and 26 saddles", "hops": [{"hop": "the proton moves to another O", "saddles_on_the_way": 2, "at_the_highest": "H turns on its O", "H_moves_Å": [3.3], "film's_change": {"furthest_move": "O by 0.48 Å", "bonds_broken": "1 Zn–O"}, "saddle": {"its_unstable_mode_moves_most": "H", "hydrogen": [{"nearest_O_Å": 0.969, "next_O_Å": 2.41, "between_those_O_Å": 3.3, "nearest_O's_metals": "Ga at 1.89 Å (4 O), Zn at 2.02 Å (4 O)", "Bader_charge_e": 0.58}], "atoms_within_3.5_Å_of_the_moving_H_xyz": "H 0.00 0.00 0.00; O -0.34 -0.46 -0.78; Ga 0.81 -1.94 -0.92; Zn -1.27 1.11 -1.67; O 1.08 1.88 1.06; O 1.29 -2.29 0.80; O -1.86 0.90 1.97; In -0.01 1.36 2.71; Zn 1.83 -1.15 2.21; O 1.68 1.34 -2.37; O -3.15 0.65 -0.86; O -0.90 3.01 -1.40", "imaginary_wavenumber_cm⁻¹": 265}, "end": {"hydrogen_is": "a hydroxyl", "hydrogen": [{"nearest_O_Å": 0.969, "next_O_Å": 2.42, "between_those_O_Å": 2.78, "nearest_O's_metals": "Ga at 1.91 Å (4 O), Zn at 2.06 Å (4 O)", "Bader_charge_e": 0.59}]}, "end_over_the_start_eV": {"r²SCAN": 0.24, "HSE06": 0.24, "DD-PBE0": 0.25, "HISS": 0.31}, "barrier_eV": {"r²SCAN": 0.56, "HSE06": 0.56, "DD-PBE0": 0.59, "HISS": 0.7, "HSE06, relaxed": 0.57}, "barrier's_range_across_methods": {"eV": 0.15, "percent_of_their_mean": 25}, "zero-point_change_eV": -0.03, "rates": {"100 °C": {"prefactor_THz": 18.0, "log10_of_the_rate_per_second": {"r²SCAN": 5.7, "HSE06": 5.7, "DD-PBE0": 5.3, "HISS": 3.7, "HSE06, relaxed": 5.6}, "range_in_decades": 2.0, "H's_rate_over_D's": 1.3}, "250 °C": {"prefactor_THz": 16.0, "log10_of_the_rate_per_second": {"r²SCAN": 7.9, "HSE06": 7.8, "DD-PBE0": 7.6, "HISS": 6.4, "HSE06, relaxed": 7.7}, "range_in_decades": 1.4, "H's_rate_over_D's": 1.3}, "400 °C": {"prefactor_THz": 16.0, "log10_of_the_rate_per_second": {"r²SCAN": 9.0, "HSE06": 9.0, "DD-PBE0": 8.8, "HISS": 7.9, "HSE06, relaxed": 9.0}, "range_in_decades": 1.1, "H's_rate_over_D's": 1.3}}, "notes": ["At the end, relaxing in HSE06 led to another structure, with a move of 0.7 Å, so that has no value."]}, {"hop": "the proton moves to another O", "saddles_on_the_way": 1, "H_moves_Å": [2.19], "film's_change": {"furthest_move": "O by 0.84 Å", "move_over_0.5_Å": "1 O and 1 Zn", "bonds_broken": "1 Zn–O", "bonds_made": "1 Zn–O"}, "saddle": {"its_unstable_mode_moves_most": "H", "hydrogen": [{"nearest_O_Å": 1.086, "next_O_Å": 1.45, "between_those_O_Å": 2.52, "nearest_O's_metals": "Zn at 2.00 Å (4 O), In at 2.20 Å (5 O)", "Bader_charge_e": 0.61}], "atoms_within_3.5_Å_of_the_moving_H_xyz": "H 0.00 0.00 0.00; O -1.00 0.36 0.24; O 1.17 -0.63 -0.58; Zn -1.57 -1.54 0.01; Zn 2.51 0.61 0.14; In 0.09 2.29 -1.25; Zn 0.65 1.58 2.01; O 1.41 2.22 0.37; In 0.58 -0.90 -2.55; O 1.04 -0.19 2.76; O -1.59 -1.44 -2.03; O -0.52 1.00 -2.74; In -2.49 1.77 1.03; Zn -2.36 0.50 -2.31; O -0.98 -3.32 0.29", "imaginary_wavenumber_cm⁻¹": 264}, "end": {"hydrogen_is": "a hydroxyl", "hydrogen": [{"nearest_O_Å": 0.977, "next_O_Å": 1.89, "between_those_O_Å": 2.76, "nearest_O's_metals": "Zn at 1.95 Å (4 O), In at 2.16 Å (5 O)", "Bader_charge_e": 0.6}]}, "end_over_the_start_eV": {"r²SCAN": 0.4, "HSE06": 0.38, "DD-PBE0": 0.38, "HISS": 0.4, "HSE06, relaxed": 0.37}, "barrier_eV": {"r²SCAN": 0.71, "HSE06": 0.71, "DD-PBE0": 0.72, "HISS": 0.75, "HSE06, relaxed": 0.7}, "barrier's_range_across_methods": {"eV": 0.05, "percent_of_their_mean": 6}, "zero-point_change_eV": -0.08, "rates": {"100 °C": {"prefactor_THz": 110.0, "log10_of_the_rate_per_second": {"r²SCAN": 4.4, "HSE06": 4.4, "DD-PBE0": 4.3, "HISS": 3.9, "HSE06, relaxed": 4.5}, "range_in_decades": 0.6, "H's_rate_over_D's": 2.2}, "250 °C": {"prefactor_THz": 50.0, "log10_of_the_rate_per_second": {"r²SCAN": 6.8, "HSE06": 6.9, "DD-PBE0": 6.8, "HISS": 6.5, "HSE06, relaxed": 6.9}, "range_in_decades": 0.4, "H's_rate_over_D's": 1.8}, "400 °C": {"prefactor_THz": 33.0, "log10_of_the_rate_per_second": {"r²SCAN": 8.2, "HSE06": 8.2, "DD-PBE0": 8.1, "HISS": 7.9, "HSE06, relaxed": 8.2}, "range_in_decades": 0.3, "H's_rate_over_D's": 1.6}}}, {"hop": "the proton moves to another O", "saddles_on_the_way": 2, "H_moves_Å": [3.44], "film's_change": {"furthest_move": "O by 0.58 Å", "move_over_0.5_Å": "1 O", "bonds_broken": "1 In–O and 1 Zn–O"}, "saddle": {"its_unstable_mode_moves_most": "H", "hydrogen": [{"nearest_O_Å": 1.191, "next_O_Å": 1.27, "between_those_O_Å": 2.45, "nearest_O's_metals": "Zn at 2.07 Å (5 O), In at 2.09 Å (5 O), In at 2.30 Å (6 O)", "Bader_charge_e": 0.59}], "atoms_within_3.5_Å_of_the_moving_H_xyz": "H 0.00 0.00 0.00; O -0.38 -0.55 0.99; O 0.14 0.52 -1.15; In -1.83 -1.27 -0.33; Zn 0.86 2.26 -0.57; Zn 0.58 0.64 2.39; Zn 1.40 -0.57 -2.15; O 2.11 -0.62 1.69; In 1.05 -2.35 1.03; O -2.61 0.80 -0.50; O -0.43 -2.87 -0.49; O 2.24 -1.82 -0.77; O 1.72 2.15 1.17; In -2.01 2.07 1.05; In -1.91 0.87 -2.58; O -1.93 -1.24 -2.46; Ga 3.07 0.92 1.16; O -0.72 2.01 2.67; O -0.73 3.35 -0.15", "imaginary_wavenumber_cm⁻¹": 843}, "end": {"hydrogen_is": "a hydroxyl", "hydrogen": [{"nearest_O_Å": 0.977, "next_O_Å": 2.01, "between_those_O_Å": 2.98, "nearest_O's_metals": "Zn at 2.02 Å (4 O), Zn at 2.04 Å (4 O), In at 2.50 Å (6 O)", "Bader_charge_e": 0.58}]}, "end_over_the_start_eV": {"r²SCAN": 0.43, "HSE06": 0.37, "DD-PBE0": 0.37, "HISS": 0.33, "HSE06, relaxed": 0.38}, "barrier_eV": {"r²SCAN": 0.74, "HSE06": 0.74, "DD-PBE0": 0.75, "HISS": 0.81, "HSE06, relaxed": 0.74}, "barrier's_range_across_methods": {"eV": 0.07, "percent_of_their_mean": 9}, "zero-point_change_eV": -0.1, "other_saddles_that_slow_it": [{"over_r²SCAN's_highest_eV": {"r²SCAN": -0.1, "HSE06": -0.12, "DD-PBE0": -0.13, "HISS": -0.18}, "imaginary_wavenumber_cm⁻¹": 80, "zero-point_change_eV": 0.02, "prefactor_THz": {"100 °C": 1.4, "250 °C": 1.7, "400 °C": 1.8}}], "rates": {"100 °C": {"prefactor_THz": 100.0, "log10_of_the_rate_per_second": {"r²SCAN": 3.4, "HSE06": 3.6, "DD-PBE0": 3.5, "HISS": 3.0, "HSE06, relaxed": 3.6}, "range_in_decades": 0.5, "H's_rate_over_D's": 1.6}, "250 °C": {"prefactor_THz": 39.0, "log10_of_the_rate_per_second": {"r²SCAN": 5.9, "HSE06": 6.0, "DD-PBE0": 6.0, "HISS": 5.7, "HSE06, relaxed": 6.0}, "range_in_decades": 0.4, "H's_rate_over_D's": 1.5}, "400 °C": {"prefactor_THz": 23.0, "log10_of_the_rate_per_second": {"r²SCAN": 7.3, "HSE06": 7.4, "DD-PBE0": 7.4, "HISS": 7.1, "HSE06, relaxed": 7.4}, "range_in_decades": 0.3, "H's_rate_over_D's": 1.4}}, "notes": ["Its rates, and H's over D's (in r²SCAN), count the other saddle given too, while the barrier and the prefactor beside them are those of r²SCAN's highest alone. A height over it is from single points at both saddles, as the search left them, with spin tested only at a narrow gap. Relaxed HSE06 takes HSE06's."]}]}, {"charge": "−1", "start": {"hydrogen_is": "H on metal", "hydrogen": [{"nearest_O_Å": 2.359, "its_metals": "In at 1.82 Å (4 O), In at 1.87 Å (5 O), Zn at 2.20 Å (4 O)", "Bader_charge_e": -0.45}]}, "search": "22 relaxations at neighbouring places, 21 NEBs and 23 saddles", "ionising": "It can give electrons to the conduction band, as it becomes a hydroxyl. In r²SCAN the lowest such way found has its top 1.10 eV over the start. That is only an upper bound, and has no rate, since the band lies well over its true edge at this k-point.", "hops": [{"hop": "from H on metal to a hydroxyl", "saddles_on_the_way": 1, "H_moves_Å": [1.7], "film's_change": {"furthest_move": "In by 0.47 Å", "bonds_broken": "1 In–O, 1 Ga–O and 1 Zn–O"}, "saddle": {"its_unstable_mode_moves_most": "H", "hydrogen": [{"nearest_O_Å": 1.406, "next_O_Å": 2.61, "between_those_O_Å": 2.9, "nearest_O's_metals": "Zn at 1.99 Å (4 O), Zn at 2.04 Å (4 O), In at 2.14 Å (5 O)", "its_metals": "In at 1.92 Å (4 O), Zn at 2.19 Å (4 O), In at 2.29 Å (4 O)", "Bader_charge_e": -0.06}], "atoms_within_3.5_Å_of_the_moving_H_xyz": "H 0.00 0.00 0.00; O -1.23 -0.56 -0.40; In 0.11 0.41 1.87; Zn 0.10 -1.30 -1.76; In 2.09 0.75 -0.53; O -0.22 1.59 -2.06; O -0.71 2.29 1.45; O 1.14 -1.74 1.89; O 1.93 -0.68 -2.09; In -2.13 0.68 -1.88; Zn -0.34 2.86 -0.51; Zn -2.48 -1.58 0.77; O 1.59 2.71 0.01; O -1.34 -0.75 2.93; O 1.00 -3.05 -1.25", "imaginary_wavenumber_cm⁻¹": 1323}, "end": {"hydrogen_is": "a hydroxyl", "hydrogen": [{"nearest_O_Å": 0.978, "next_O_Å": 2.56, "between_those_O_Å": 2.87, "nearest_O's_metals": "Zn at 2.04 Å (5 O), Zn at 2.10 Å (4 O), In at 2.21 Å (6 O)", "Bader_charge_e": 0.49}], "trapped_electrons": {"of_the_highest_filled_level": "In with 4 O has 14% (and gains 0.61 e), In with 4 O has 11% (and gains 0.34 e)", "closest_of_those_metals": "In–In at 3.01 Å, against 3.45 in the perfect film"}}, "end_over_the_start_eV": {"r²SCAN": 0.31, "HSE06": 0.35, "DD-PBE0": 0.42, "HISS": 0.69, "HSE06, relaxed": 0.34}, "barrier_eV": {"r²SCAN": 1.02, "HSE06": 1.09, "DD-PBE0": 1.14, "HISS": 1.36, "HSE06, relaxed": 1.09}, "barrier's_range_across_methods": {"eV": 0.33, "percent_of_their_mean": 29}, "zero-point_change_eV": -0.09, "rates": {"100 °C": {"prefactor_THz": 920.0, "log10_of_the_rate_per_second": {"HSE06": 0.2, "DD-PBE0": -0.5, "HISS": -3.3, "HSE06, relaxed": 0.3}, "range_in_decades": 3.6, "H's_rate_over_D's": 4.8}, "250 °C": {"prefactor_THz": 240.0, "log10_of_the_rate_per_second": {"HSE06": 3.9, "DD-PBE0": 3.4, "HISS": 1.3, "HSE06, relaxed": 3.9}, "range_in_decades": 2.6, "H's_rate_over_D's": 2.4}, "400 °C": {"prefactor_THz": 140.0, "log10_of_the_rate_per_second": {"HSE06": 6.0, "DD-PBE0": 5.6, "HISS": 4.0, "HSE06, relaxed": 6.0}, "range_in_decades": 2.0, "H's_rate_over_D's": 1.9}}, "notes": ["At the saddle, in r²SCAN, the highest filled level lies over the conduction edge or within 0.3 eV of it, so in a larger cell the band may take its electrons.", "At the end, in r²SCAN, the highest filled level lies over the conduction edge or within 0.3 eV of it, so in a larger cell the band may take its electrons."]}, {"hop": "H moves among the metals", "saddles_on_the_way": 1, "H_moves_Å": [3.42], "film's_change": {"furthest_move": "O by 1.33 Å", "move_over_0.5_Å": "4 O, 1 Ga and 2 Zn", "bonds_broken": "1 Ga–O and 1 Zn–O", "bonds_made": "2 In–O, 1 Ga–O and 2 Zn–O"}, "saddle": {"its_unstable_mode_moves_most": "H", "hydrogen": [{"nearest_O_Å": 2.09, "its_metals": "In at 1.73 Å (4 O), In at 2.15 Å (6 O)", "Bader_charge_e": -0.35}], "atoms_within_3.5_Å_of_the_moving_H_xyz": "H 0.00 0.00 0.00; In -0.20 1.68 -0.38; O 1.01 -1.78 0.41; In 0.27 -1.34 -1.66; Zn 2.00 -0.15 1.14; O -0.98 0.49 -2.08; O -1.51 -0.30 1.82; Zn -1.10 -1.96 1.00; O 1.22 1.63 1.39; Zn -0.02 0.78 2.71; O -1.80 -1.95 -1.01; Zn -2.70 -0.06 -1.39; O 1.76 -0.02 -2.54; O 1.04 2.94 -1.54", "imaginary_wavenumber_cm⁻¹": 196}, "end": {"hydrogen_is": "H on metal", "hydrogen": [{"nearest_O_Å": 2.323, "its_metals": "Zn at 1.82 Å (4 O), In at 1.91 Å (5 O), Zn at 2.04 Å (4 O), In at 2.36 Å (6 O)", "Bader_charge_e": -0.47}]}, "end_over_the_start_eV": {"r²SCAN": 0.82, "HSE06": 1.05, "DD-PBE0": 1.12, "HISS": 1.47, "HSE06, relaxed": 1.06}, "barrier_eV": {"r²SCAN": 1.52, "HSE06": 1.68, "DD-PBE0": 1.75, "HISS": 2.05, "HSE06, relaxed": 1.69}, "barrier's_range_across_methods": {"eV": 0.53, "percent_of_their_mean": 30}, "zero-point_change_eV": -0.1, "rates": {"100 °C": {"prefactor_THz": 130.0, "log10_of_the_rate_per_second": {"r²SCAN": -6.5, "HSE06": -8.6, "DD-PBE0": -9.5, "HISS": -13.6, "HSE06, relaxed": -8.7}, "range_in_decades": 7.1, "H's_rate_over_D's": 1.2}, "250 °C": {"prefactor_THz": 84.0, "log10_of_the_rate_per_second": {"r²SCAN": -0.7, "HSE06": -2.3, "DD-PBE0": -2.9, "HISS": -5.8, "HSE06, relaxed": -2.4}, "range_in_decades": 5.1, "H's_rate_over_D's": 1.2}, "400 °C": {"prefactor_THz": 69.0, "log10_of_the_rate_per_second": {"r²SCAN": 2.4, "HSE06": 1.2, "DD-PBE0": 0.8, "HISS": -1.5, "HSE06, relaxed": 1.2}, "range_in_decades": 4.0, "H's_rate_over_D's": 1.2}}}]}], "note_on_the_runs": "A run of rough relaxations has up to four, with the time of all and the steps of the longest.", "run_times": ["rough r²SCAN relaxations of a search, in our DFT code, 11 runs (163 atoms): 131 to 465 s each on 8 vCPUs (AMD EPYC).", "rough r²SCAN bands, with their saddles and descents, in our DFT code, 47 runs (163 atoms): 100 to 2,465 s each on 8 vCPUs (AMD EPYC).", "r²SCAN saddle search and single point, in our DFT code, 6 runs (163 atoms): 188 to 249 s each on 8 vCPUs (AMD EPYC).", "single points in HSE06, DD-PBE0, HISS, with the search for lower states, in our DFT code, 10 runs (163 atoms): 36 to 95 s each on one H200.", "HSE06 saddle search and single point, in our DFT code, 5 runs (163 atoms): 26 to 33 s each on one H200.", "r²SCAN relaxation and single point, in our DFT code, 5 runs (163 atoms): 192 to 266 s each on 8 vCPUs (AMD EPYC).", "HSE06 relaxation and single point, in our DFT code, 5 runs (163 atoms): 21 to 39 s each on one H200.", "the whole cell's rough r²SCAN force constants, by finite differences, in our DFT code, 7 runs (163 atoms): 163 to 211 s each on one H200.", "the whole cell's rough r²SCAN force constants, by finite differences, in our DFT code (163 atoms): 189 s on one H100.", "single points in r²SCAN, HSE06, DD-PBE0, HISS, with the search for lower states, in our DFT code, 2 runs (163 atoms): 43 to 79 s each on one H100."]}